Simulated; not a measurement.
{"formula": "Yb2HgO4", "space_group": "C2/m", "property": "Bader charges", "method": {"name": "r²SCAN, with Bader's analysis of the density", "program": "our DFT code", "known_error": "In our tests on over 100 crystals, our DFT code's and VASP's mean charges of an element differed by 0.01 e in the median, and by about 0.3 e at most, in perchlorates, where our DFT code's match a calculation with all the electrons."}, "notes": ["Sites are numbered by element in the order of the structure's list, and are given only where an element's atoms differ by 0.05 e or more.", "A Bader charge is not an oxidation state: in a salt it's usually smaller, and in an alloy it also counts how the atoms share the space.", "Our own script averages the atoms' charges, and gives any maximum of the density on a bond between two like atoms of a non-metal or metalloid to those atoms.", "The values leave out spin–orbit coupling.", "The remaining notes are on the crystal's structure and ground state.", "r²SCAN binds trivalent Yb too weakly, by about 0.6 eV for each Yb atom beyond its usual error, and divalent YbCl₂ by 0.4, in our tests against measurement. It also puts Yb's filled 4f levels too high, which narrows the gap of a compound of divalent Yb or closes it.", "Beside the open 4f shell of trivalent Ce, Eu or Yb, the gap in r²SCAN usually opens at the 4f levels, and was 4 to 8 times too narrow in our tests on five oxides.", "With spin–orbit coupling a gap in r²SCAN is usually too narrow, so it needn't be nearer the real one than the gap without.", "r²SCAN can choose the wrong magnetic order, or give one to a crystal that really has none."], "caution": "The crystal's structure or ground state is in some doubt; see the notes after the results.", "values": {"mean_charges_e": {"Yb": 2.15, "Hg": 0.86, "O": -1.29}, "charges_of_unlike_sites_e": {"O1": -1.37, "O2": -1.39, "O3": -1.2, "O4": -1.21}, "mean_basin_volumes_Å3": {"Yb": 12.2, "Hg": 21.4, "O": 13.3}}, "structure": {"cell": {"a": 13.411, "b": 3.544, "c": 9.958, "beta": 122.98}, "sites": [["Yb", "4i", 0.1183, 0, 0.4612], ["Yb", "4i", 0.3381, 0, 0.1996], ["Hg", "4i", 0.3874, 0, 0.8385], ["O", "4i", 0.0829, 0, 0.6523], ["O", "4i", 0.2668, 0, 0.3864], ["O", "4i", 0.2977, 0, 0.946], ["O", "4i", 0.4656, 0, 0.7163]], "relaxed_in": "r²SCAN", "starting_structure": "a guess, made by putting other elements into another crystal's structure, and relaxing or resizing it with learned potentials"}, "ground_state": {"method": "r²SCAN", "program": "our DFT code", "energy_above_hull_meV_per_atom": 10, "magnetic_order": "antiferromagnetic", "kind_of_order_is_decided_in_this_method": false}, "notes_on_the_results": {"notes": ["The remaining notes are on the crystal's structure and ground state.", "The magnetic order is undecided, since the lowest states are too close to rank with confidence.", "The gap depends on the order: in r²SCAN and on the same k-points, another state, with a net moment of 2.0 μB per formula unit, has a gap that is 0.15 eV narrower."]}, "run_times": {"this_property": ["Our DFT code, r²SCAN single point with Bader charges (14 atoms, 225 k-points, spin-polarised): 3.5 min on 16 vCPUs (Intel Xeon)."]}}